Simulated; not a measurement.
{"formula": "Sr3RhAu2", "space_group": "Pnma", "property": "relaxed structure and formation energy", "method": {"name": "r²SCAN", "program": "dft", "known_error": "On alloys and other crystals with few anions or none in our tests, it missed measured formation enthalpies by 0.05 eV per atom and volumes by 1.5% on average. Its competing phases and elements may have used any of our builds. Put on one zero, their energies agreed within 0.13 meV per atom in nine of ten, but about one magnetic run in fifty ended in another state."}, "notes": ["A learned potential took the relaxation's first steps, and DFT finished it. No distortion of lower symmetry was looked for, except any that an order of spins or orbitals brings, so the crystal may be unstable against one.", "The values with spin–orbit coupling rest on a further run, with no atom moved. All the others leave it out.", "The hull is built from a list of measured and predicted phases of these elements, in the same method. Most of those were relaxed by a learned potential and then loosely by DFT, which in a few left the potential's cell as it was.", "In our tests the cohesive energies of 22 transition metals missed by 0.4 eV per atom on average, and a compound carries its elements' errors in proportion.", "The states at the Fermi level are averaged over about 0.1 eV.", "A label such as Sr1 counts that element's sites, in the structure's order.", "The formation energy is relative to fcc Sr (ferromagnetic in r²SCAN, unlike the real metal; the moments lower that metal by about 8 meV per Sr atom), fcc Rh and fcc Au.", "Our list of phases has no other structure of this formula, so none was compared."], "values": {"formation_energy_eV_per_atom": -0.615, "energy_above_hull_meV_per_atom": 18, "cohesive_energy_eV_per_atom": 3.56, "band_gap_eV": 0.0, "states_at_fermi_level_per_eV_per_atom": 0.61, "unenhanced_sommerfeld_coefficient_mJ_per_K2_per_mol_of_atoms": 1.45, "density_g_per_cm3": 7.31, "volume_Å3_per_atom": 28.77, "magnetic_order": "none", "formation_energy_with_spin_orbit_eV_per_atom": -0.62, "band_gap_with_spin_orbit_eV": 0.0, "states_at_fermi_level_with_spin_orbit_per_eV_per_atom": 0.56, "dimensions_of_bonding": 3, "is_polar": false, "nearest_neighbours_Å": {"Rh–Au": 2.69, "Sr–Rh": 3.03}, "neighbours": {"Sr1": "1 Rh at 3.18 Å, 5 Au (2 at 3.21, 2 at 3.32 and 1 at 3.37 Å) and 7 Sr at 4.06 to 4.29 Å", "Sr2": "2 Rh at 3.03 Å, 5 Au (4 at 3.24 to 3.36 and 1 at 3.87 Å) and 3 Sr (1 at 3.76 and 2 at 3.99 Å)", "Sr3": "3 Rh (2 at 3.17 and 1 at 3.18 Å), 5 Au (2 at 3.24, 1 at 3.25 and 2 at 3.34 Å) and 5 Sr (1 at 3.76, 2 at 3.85 and 2 at 3.99 Å)", "Rh": "3 Au (1 at 2.69 and 2 at 2.75 Å) and 6 Sr (2 at 3.03, 2 at 3.17 and 2 at 3.18 Å)", "Au1": "1 Rh at 2.69 Å and 8 Sr (7 at 3.32 to 3.37 and 1 at 3.87 Å)", "Au2": "2 Rh at 2.75 Å (108° apart) and 7 Sr at 3.21 to 3.26 Å"}, "lowest_mixture_of_other_formulas": [{"formula": "Sr5Au4", "space_group": "Pnma", "share_of_atoms": 0.75, "formation_energy_eV_per_atom": -0.751, "structure_is_by_analogy": true}, {"formula": "SrRh2", "space_group": "Fd-3m", "share_of_atoms": 0.25, "formation_energy_eV_per_atom": -0.278, "structure_is_from": "the Materials Project"}], "energy_above_that_mixture_meV_per_atom": 18}, "structure": {"cell": {"a": 12.448, "b": 4.466, "c": 12.42}, "sites": [["Sr", "4c", 0.0485, 0.25, 0.1274], ["Sr", "4c", 0.2256, 0.25, 0.7942], ["Sr", "4c", 0.385, 0.25, 0.0516], ["Rh", "4c", 0.128, 0.25, 0.3704], ["Au", "4c", 0.3062, 0.25, 0.4933], ["Au", "4c", 0.4867, 0.25, 0.8102]], "relaxed_in": "r²SCAN", "before_relaxation": {"source": "a calculated one from the Alexandria database", "space_group": "Pnma", "cell": {"a": 12.526, "b": 4.529, "c": 12.429}, "sites": [["Sr", "4c", 0.0486, 0.25, 0.1272], ["Sr", "4c", 0.2262, 0.25, 0.7942], ["Sr", "4c", 0.3852, 0.25, 0.0516], ["Rh", "4c", 0.1278, 0.25, 0.3706], ["Au", "4c", 0.3073, 0.25, 0.4952], ["Au", "4c", 0.4874, 0.25, 0.8087]]}}, "notes_on_the_results": {"notes": ["No lower state came from starting with parallel or opposed spins."]}, "run_times": {"relaxation_and_ground_state": ["The learned potential PET-MAD, first guess at the structure, which DFT may not use (24 atoms): 12 s on 4 vCPUs (Intel Xeon).", "r²SCAN single point, 2 runs (24 atoms): 49 s (48 k-points, light settings) and 76 s (12 k-points, spin-polarised) on 4 vCPUs (Intel Xeon).", "r²SCAN single point, 9 runs: from 15 s (24 atoms, 48 k-points, spin-polarised, light settings) to 87 s (48 atoms, 24 k-points, spin-polarised, light settings) on 16 vCPUs, summing to 6.3 min.", "r²SCAN relaxation (24 atoms, 81 k-points, 4 steps): 28 s on 16 vCPUs (Intel Xeon).", "r²SCAN single point with band energies (24 atoms, 84 k-points, bands at 74 k-points): 93 s on 16 vCPUs (Intel Xeon).", "r²SCAN single point with density of states (24 atoms, 32 k-points, 256-point k-mesh for the density of states): 48 s on 16 vCPUs (Intel Xeon).", "r²SCAN+SOC single point with density of states (24 atoms, 32 k-points, 256-point k-mesh for the density of states): 2.4 min on 16 vCPUs (Intel Xeon).", "Together these used 3.2 vCPU-hours."]}}